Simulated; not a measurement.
{"material": "amorphous SiO₂/largely crystalline HfO₂ with an oxide layer of 50% In and 50% Ti", "family": "dipole layers between amorphous silica and largely crystalline hafnia", "design": {"dopant": "In", "codopant": "Ti", "share": 50}, "added_cations_1e14_per_cm2": {"In": 3.63, "Ti": 3.63}, "method": "Learned potentials made this structure. NEP89 quenched the two films, and PET-MAD relaxed them, and then, with every mass set to 25 u, melted the middle of the stack at 5000 K, held it at 3200 K for 4.5 ps, cooled it to 1400 K in 9 ps and then to 100 K, and relaxed it. r²SCAN at 500 eV (PAW, Γ point, dipole correction) then relaxed it for up to 12 steps, towards 0.12 eV/Å. Atoms tagged 0 stayed where the potentials put them, and those tagged 2 moved as one body. The undoped stacks' and crystalline oxides' values were calculated beforehand in the DFT code, with the same PAW files. A threshold shift is the vacuum step of a blank, which is the same stack with a layer of HfO₂, less this stack's.", "check_against_measurements": "This method missed its check: for six elements, differences between mean shifts were 0.32 V off, where 0.25 was allowed and predicting no change gives 0.44. That supports a large change's direction, and not its size. The other quantities are unchecked. No measured shift was compared for In. Measured with Ti alone, in other stacks: about +0.25 V for 1 nm of its oxide (Maeng et al., Applied Physics Letters 96, 082905, 2010).", "limits": "There is no silicon channel, gate metal or fixed charge, and the layer was put at the interface by hand. The potentials have no explicit long-range electrostatics. PET-MAD's energies favour large dipoles more than r²SCAN's do, so it probably exaggerates differences between layers. The slab's free faces can set its gap. The melt's height is fixed by an assumed volume for each oxide, which the added thickness mostly repeats.", "note": "This is one small glass. Its step scatters from glass to glass by 0.6 to 1.2 V, depending on the layer, so only the mean of many is a prediction. A state's shares are as the DFT code divides it among the atoms, and another division would give other shares.", "zero_of_the_shifts": "The blank only adds HfO₂ to HfO₂, which should shift nothing, yet its vacuum step lies 0.26 ± 0.05 V from that of the stack with no layer, for an unknown cause. So the zero of these shifts is unsure by about that much, and those from the blank were mostly more negative than the measured ones. This layer's mean shift is negative from the blank and positive from the stack with no layer, so the calculation doesn't show which way it moves a threshold.", "threshold_shift_of_all_cells_V": {"mean": -0.048, "standard_error": 0.059, "cells": 126, "mean_from_the_stack_with_no_layer": 0.223}, "r2SCAN": {"vacuum_step_hafnia_less_silica_eV": -1.824, "slab_gap_eV": 2.805, "highest_filled_state_shares": {"Si": 0.01, "O": 0.95, "Hf": 0.0, "Ti": 0.01, "In": 0.04}, "lowest_empty_state_shares": {"Si": 0.01, "O": 0.21, "Hf": 0.03, "Ti": 0.72, "In": 0.03}, "threshold_shift_V": -0.151, "largest_force_left_eV_per_angstrom": 0.071, "dopants": {"In": {"effective_coordination_number": 4.33, "oxygen_bond_angstrom": 2.12, "share_of_its_oxygens_on_Si": 0.59, "share_of_its_oxygens_on_Hf": 0.41}, "Ti": {"effective_coordination_number": 4.66, "oxygen_bond_angstrom": 1.887, "share_of_its_oxygens_on_Si": 0.4, "share_of_its_oxygens_on_Hf": 0.55}}, "Si_O_Si_bridges": 39, "oxygens_on_one_Si": 18, "O_O_bonds": 0}, "structure_from_the_learned_potentials": {"cell_angstrom": [10.5, 10.5, 29.0], "elements": "Si Si O O O Si O Si Si O O Si O O Si O O O O O O Si O O Si Si Si Si O O O Si O O O O Si O Si O O O O O Si O O O Si O O Si O Si O O Si O O O Si O Si O O O O O Si O Si O O O O Hf O Hf O Hf O O Hf O Hf Hf O O Hf O O O Hf O Hf O Hf O O O Hf O Hf O Hf Hf O Hf O O O O O O O O O O O O Hf O O O O Hf Hf O O Hf O O O Hf Hf Hf O Hf O O Hf O O O O Ti O In Ti O O O O O Ti O O O O In In In O Ti O O", "tags": "0110110001000111101101101011110110011101111111001001001110100000110001002121111122221222211212122111112211122121112121212212121212222122211122111111111111111111111111", "positions_angstrom": [[5.265, 9.789, 6.348], [7.555, 5.752, 9.441], [2.338, 5.421, 13.059], [4.364, 3.748, 6.753], [8.607, 5.139, 10.528], [5.044, 5.884, 16.233], [2.082, 4.79, 7.404], [4.171, 7.804, 8.362], [0.012, 1.104, 7.075], [3.43, 9.836, 12.047], [4.382, 6.175, 8.081], [0.307, 8.926, 6.084], [2.952, 1.602, 7.558], [0.433, 2.826, 13.92], [1.312, 6.552, 12.477], [7.538, 10.358, 11.338], [6.395, 1.634, 12.994], [5.263, 8.869, 7.726], [0.035, 3.386, 11.345], [9.686, 9.29, 12.808], [6.665, 4.502, 8.874], [3.623, 8.343, 11.465], [1.793, 2.938, 9.273], [0.81, 10.486, 6.187], [0.156, 2.398, 15.491], [8.231, 9.89, 6.32], [2.721, 5.059, 14.593], [6.192, 6.704, 12.056], [7.927, 4.734, 17.913], [1.118, 1.022, 12.085], [0.596, 0.721, 8.573], [7.536, 1.414, 11.808], [6.432, 6.254, 15.452], [3.448, 6.298, 5.712], [4.139, 8.991, 5.422], [7.397, 7.674, 12.789], [2.736, 0.773, 11.743], [7.135, 2.441, 10.623], [2.056, 1.378, 8.891], [0.574, 7.195, 13.795], [9.194, 8.283, 9.957], [9.005, 1.683, 12.454], [6.646, 6.713, 10.453], [7.143, 3.279, 14.713], [10.157, 4.708, 10.498], [3.524, 1.876, 12.608], [1.498, 8.148, 5.292], [10.365, 4.466, 8.88], [0.036, 2.213, 12.443], [6.758, 9.815, 5.662], [2.825, 8.132, 7.503], [5.999, 3.314, 9.792], [8.307, 6.558, 8.173], [2.994, 7.885, 5.896], [3.947, 8.199, 9.891], [2.841, 0.733, 10.116], [6.541, 1.782, 14.654], [8.932, 0.849, 6.712], [9.461, 3.303, 16.176], [9.318, 9.075, 5.394], [3.603, 5.219, 6.973], [0.397, 2.699, 6.965], [4.455, 2.186, 7.36], [5.073, 0.924, 6.523], [4.858, 3.878, 10.74], [0.428, 5.911, 11.282], [5.297, 2.321, 8.759], [10.45, 8.149, 7.502], [1.056, 3.74, 8.073], [4.839, 7.598, 12.218], [9.045, 8.014, 8.331], [8.076, 9.159, 7.754], [2.12, 5.582, 23.648], [7.242, 2.184, 18.064], [9.116, 5.582, 23.644], [9.144, 8.319, 18.442], [1.596, 2.476, 16.328], [3.931, 5.789, 19.54], [2.183, 7.686, 11.76], [7.308, 0.703, 19.619], [9.109, 2.772, 23.704], [2.115, 0.331, 23.654], [0.367, 1.623, 23.282], [0.371, 0.37, 21.698], [9.111, 3.096, 18.422], [9.122, 9.461, 22.184], [9.121, 0.333, 23.656], [0.366, 3.096, 21.896], [3.868, 6.872, 23.28], [3.799, 9.446, 18.043], [7.443, 7.307, 18.065], [5.618, 8.022, 23.707], [7.387, 5.9, 19.586], [5.613, 0.331, 23.64], [2.05, 8.458, 17.953], [7.376, 0.364, 21.698], [2.119, 4.209, 22.176], [9.145, 4.445, 20.058], [3.796, 1.813, 17.94], [2.139, 4.543, 20.115], [5.367, 3.049, 18.26], [5.668, 9.739, 19.857], [9.113, 4.207, 22.178], [7.354, 5.618, 21.698], [0.414, 5.638, 19.55], [3.817, 0.438, 19.512], [3.825, 6.063, 15.202], [5.611, 4.212, 22.18], [2.12, 2.774, 23.705], [9.202, 6.944, 19.903], [2.118, 8.024, 23.706], [7.698, 9.946, 18.007], [9.073, 1.77, 20.017], [5.491, 1.703, 19.838], [7.372, 8.342, 21.895], [9.841, 1.235, 17.778], [5.613, 5.58, 23.658], [0.364, 9.475, 18.159], [3.856, 0.362, 21.693], [1.482, 8.061, 16.053], [5.619, 9.453, 22.177], [5.61, 2.772, 23.705], [9.106, 9.655, 20.066], [3.869, 8.338, 21.887], [9.175, 8.924, 16.014], [3.863, 1.622, 23.274], [7.75, 4.7, 15.901], [3.865, 3.086, 21.879], [5.664, 4.421, 19.824], [7.367, 6.871, 23.282], [0.371, 8.342, 21.885], [0.372, 5.619, 21.693], [7.36, 3.092, 21.885], [0.239, 0.476, 19.591], [0.371, 6.876, 23.276], [2.12, 9.46, 22.178], [3.872, 5.615, 21.696], [5.74, 8.489, 18.054], [1.847, 1.772, 19.435], [5.602, 6.977, 19.795], [7.364, 1.625, 23.276], [9.123, 8.022, 23.708], [4.571, 6.751, 17.545], [2.219, 6.932, 19.232], [2.376, 10.307, 14.679], [8.529, 8.845, 11.607], [7.574, 0.702, 15.289], [4.795, 3.631, 12.71], [0.316, 6.616, 15.775], [6.051, 8.79, 16.171], [5.146, 1.632, 15.391], [10.234, 0.809, 15.303], [3.572, 4.3, 18.126], [0.495, 4.007, 18.273], [8.825, 0.213, 16.471], [0.029, 6.789, 17.73], [5.643, 4.415, 16.684], [2.095, 9.762, 20.008], [9.016, 6.229, 15.362], [0.639, 9.429, 14.33], [3.18, 1.6, 14.852], [7.508, 7.976, 14.982], [3.532, 3.671, 14.459], [2.163, 3.084, 18.175], [1.392, 5.168, 15.537], [6.046, 5.311, 12.805]]}, "structure_after_r2SCAN": {"cell_angstrom": [10.5, 10.5, 29.0], "elements": "Si Si O O O Si O Si Si O O Si O O Si O O O O O O Si O O Si Si Si Si O O O Si O O O O Si O Si O O O O O Si O O O Si O O Si O Si O O Si O O O Si O Si O O O O O Si O Si O O O O Hf O Hf O Hf O O Hf O Hf Hf O O Hf O O O Hf O Hf O Hf O O O Hf O Hf O Hf Hf O Hf O O O O O O O O O O O O Hf O O O O Hf Hf O O Hf O O O Hf Hf Hf O Hf O O Hf O O O O Ti O In Ti O O O O O Ti O O O O In In In O Ti O O", "tags": "0110110001000111101101101011110110011101111111001001001110100000110001002121111122221222211212122111112211122121112121212212121212222122211122111111111111111111111111", "positions_angstrom": [[5.265, 9.789, 6.348], [7.542, 5.755, 9.412], [2.358, 5.169, 12.872], [4.364, 3.748, 6.753], [8.554, 5.124, 10.52], [5.08, 5.813, 15.895], [2.082, 4.79, 7.404], [4.171, 7.804, 8.362], [0.012, 1.104, 7.075], [3.244, 9.712, 12.044], [4.382, 6.175, 8.081], [0.307, 8.926, 6.084], [2.952, 1.602, 7.558], [0.399, 2.818, 13.73], [1.394, 6.362, 12.31], [7.528, 10.279, 11.204], [6.302, 1.406, 12.906], [5.263, 8.869, 7.726], [-0.105, 3.234, 11.193], [9.742, 9.214, 12.736], [6.665, 4.502, 8.874], [3.638, 8.277, 11.424], [1.8, 2.937, 9.27], [0.81, 10.486, 6.187], [0.145, 2.287, 15.254], [8.231, 9.89, 6.32], [2.75, 4.921, 14.425], [6.193, 6.679, 11.967], [7.969, 4.639, 17.533], [1.074, 0.933, 12.027], [0.596, 0.721, 8.573], [7.483, 1.311, 11.731], [6.481, 6.247, 15.195], [3.448, 6.298, 5.712], [4.139, 8.991, 5.422], [7.426, 7.635, 12.653], [2.704, 0.712, 11.726], [7.097, 2.427, 10.629], [2.056, 1.378, 8.891], [0.688, 7.076, 13.59], [9.256, 8.243, 9.938], [8.937, 1.567, 12.41], [6.614, 6.736, 10.365], [7.18, 3.175, 14.378], [10.078, 4.623, 10.46], [3.526, 1.766, 12.609], [1.498, 8.148, 5.292], [10.365, 4.466, 8.88], [-0.038, 2.11, 12.327], [6.758, 9.815, 5.662], [2.825, 8.132, 7.503], [5.987, 3.321, 9.781], [8.307, 6.558, 8.173], [2.994, 7.885, 5.896], [4.027, 8.258, 9.871], [2.854, 0.726, 10.106], [6.616, 1.677, 14.514], [8.932, 0.849, 6.712], [9.404, 3.152, 15.89], [9.318, 9.075, 5.394], [3.603, 5.219, 6.973], [0.397, 2.699, 6.965], [4.455, 2.186, 7.36], [5.073, 0.924, 6.523], [4.814, 3.875, 10.699], [0.407, 5.774, 11.208], [5.297, 2.321, 8.759], [10.45, 8.149, 7.502], [1.056, 3.74, 8.073], [4.874, 7.606, 12.208], [9.045, 8.014, 8.331], [8.076, 9.159, 7.754], [2.086, 5.313, 23.256], [7.236, 2.036, 17.704], [9.081, 5.313, 23.252], [9.109, 8.129, 18.098], [1.548, 2.391, 16.103], [3.96, 5.527, 19.158], [2.282, 7.435, 11.547], [7.235, 0.541, 19.252], [9.074, 2.504, 23.312], [2.08, 0.063, 23.262], [0.332, 1.355, 22.89], [0.336, 0.101, 21.306], [9.049, 2.941, 18.078], [9.088, 9.192, 21.792], [9.086, 0.064, 23.264], [0.332, 2.828, 21.504], [3.833, 6.603, 22.888], [3.734, 9.247, 17.731], [7.375, 7.18, 17.755], [5.583, 7.753, 23.315], [7.325, 5.689, 19.219], [5.579, 0.063, 23.248], [1.978, 8.257, 17.716], [7.341, 0.096, 21.306], [2.084, 3.941, 21.785], [9.081, 4.226, 19.707], [3.622, 1.574, 17.463], [2.134, 4.221, 19.688], [5.292, 2.75, 17.621], [5.654, 9.539, 19.511], [9.079, 3.938, 21.786], [7.319, 5.349, 21.306], [0.377, 5.468, 19.187], [3.709, 0.261, 19.119], [3.872, 6.001, 14.854], [5.576, 3.943, 21.789], [2.086, 2.505, 23.313], [9.169, 6.714, 19.534], [2.083, 7.755, 23.314], [7.746, 9.838, 17.676], [9.017, 1.552, 19.654], [5.374, 1.497, 19.301], [7.338, 8.073, 21.503], [9.9, 1.134, 17.443], [5.578, 5.311, 23.267], [0.299, 9.34, 17.789], [3.821, 0.094, 21.301], [1.474, 7.979, 15.782], [5.584, 9.184, 21.785], [5.576, 2.503, 23.313], [9.102, 9.422, 19.714], [3.834, 8.07, 21.495], [9.18, 8.748, 15.777], [3.828, 1.354, 22.882], [7.785, 4.636, 15.55], [3.83, 2.817, 21.488], [5.662, 4.194, 19.348], [7.332, 6.602, 22.89], [0.336, 8.073, 21.493], [0.338, 5.35, 21.301], [7.326, 2.823, 21.494], [0.181, 0.29, 19.237], [0.336, 6.607, 22.884], [2.085, 9.191, 21.787], [3.838, 5.346, 21.304], [5.659, 8.325, 17.756], [1.858, 1.528, 19.17], [5.551, 6.765, 19.493], [7.329, 1.357, 22.884], [9.088, 7.753, 23.316], [4.539, 6.584, 17.234], [2.205, 6.672, 18.939], [2.51, 10.208, 14.689], [8.563, 8.807, 11.539], [7.638, 0.541, 15.031], [4.801, 3.548, 12.651], [0.333, 6.513, 15.468], [5.957, 8.773, 15.907], [5.324, 1.68, 15.493], [10.292, 0.686, 14.999], [3.574, 4.063, 17.702], [0.432, 3.859, 17.946], [8.922, 0.055, 16.203], [0.079, 6.685, 17.439], [5.689, 4.351, 16.319], [2.024, 9.493, 19.625], [9.069, 6.106, 15.044], [0.82, 9.356, 14.119], [3.275, 1.492, 14.959], [7.467, 8.01, 14.764], [3.594, 3.546, 14.435], [2.106, 2.957, 17.974], [1.445, 5.076, 15.373], [6.064, 5.263, 12.674]]}, "run_times": ["melt and quench of 2 cells with the learned potential PET-MAD, 64 runs (166 atoms): 2,006 to 6,057 s each on 4 vCPUs (AMD EPYC, Intel Xeon).", "r²SCAN relaxation, 127 runs (166 atoms): 87 to 971 s each on 16 vCPUs (AMD EPYC, Intel Xeon).", "HSE06 single point, 4 runs (166 atoms): 554 to 1,938 s each on 16 vCPUs (AMD EPYC, Intel Xeon)."]}